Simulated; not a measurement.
{"formula": "Ho3GaO6", "space_group": "Cmc2_1", "property": "orbital make-up of the electronic states", "method": {"name": "r²SCAN, with Löwdin's projections of the states", "program": "our DFT code", "known_error": "In our tests on 61 crystals, our DFT code and VASP agreed within 0.05 eV on a centre and 1 point on a share nine times in ten, but another choice of orbitals often changes a share by 10 to 60% of itself, and typically moves a centre by 0.1 eV, or by 0.3 for an early metal's d and 0.7 for a metal's p."}, "notes": ["Our DFT code projects the states on free atoms' orbitals, made orthogonal by Löwdin's method, and our own script averages over energy, so counts and shares are approximate.", "A shell's centre is the mean energy of the middle 80% of its filled states, over all its element's atoms, and its marks are the means around their 10% and 90% points. Its count includes its share of the bonds, so a formally empty shell has one too.", "What a shell has below the lowest energy that is counted, as in the 2s bands of N, O and F, is left out, so its count can be short.", "Energies are from the valence-band top, and states are counted down to −12 eV, or −17 for Ga 4s. A shell may have gaps between its marks, so its centre is a mean and needn't be a level. Weight in a distant band can pull a mark far out, and the centre too.", "The shares of the highest filled and the lowest empty state are means over any states that are degenerate with them. Those within 0.3 eV can differ, since a flatter band nearby can outweigh that state.", "The d shell of Ho is wide enough to take in part of the neighbours' states, so its weight in the filled states can be too high.", "The remaining notes are on the crystal's structure and ground state.", "Ho is calculated as trivalent, with its 4f electrons held in the core, so their moment and levels are left out. Its PAW file is pslibrary's, regenerated with an added f projector that was set by agreement with VASP.", "The gap in r²SCAN is usually too narrow, but the 4f levels that are left out, above all Pr's and Tb's, can really lie inside a wide gap, and make the real one narrower still."], "caution": "Some of these results are doubtful; see the notes after them.", "values": {"filled_shells": {"Ho 5d": {"electrons_per_atom": 1.2, "centre_eV": -2.37, "lower_mark_eV": -3.9, "upper_mark_eV": -1.0}, "Ga 4s": {"electrons_per_atom": 0.5, "centre_eV": -5.19, "lower_mark_eV": -5.4, "upper_mark_eV": -3.7}, "Ga 4p": {"electrons_per_atom": 0.8, "centre_eV": -3.1, "lower_mark_eV": -3.9, "upper_mark_eV": -1.6}, "O 2p": {"electrons_per_atom": 4.9, "centre_eV": -1.8, "lower_mark_eV": -3.7, "upper_mark_eV": -0.5}}, "shares_within_0.3_eV_of_the_valence_band_top_percent": {"O 2p": 94, "Ho 5d": 3, "the rest": 2}, "shares_within_0.3_eV_of_the_conduction_band_bottom_percent": {"Ga 4s": 18, "O 2p": 13, "Ho 5d": 4, "Ga 4p": 3, "the rest": 62}, "shares_of_the_highest_filled_state_percent": {"O 2p": 95, "Ho 5d": 3, "the rest": 2}, "shares_of_the_lowest_empty_state_percent": {"Ga 4s": 17, "O 2p": 10, "Ho 5d": 3, "Ga 4p": 2, "the rest": 68}}, "structure": {"cell": {"a": 8.776, "b": 10.999, "c": 5.372}, "sites": [["Ho", "4a", 0, 0.102, 0], ["Ho", "8b", 0.1929, 0.3949, 0.0484], ["Ga", "4a", 0, 0.3067, 0.5787], ["O", "4a", 0, 0.284, 0.2409], ["O", "4a", 0, 0.4614, 0.7228], ["O", "8b", 0.1585, 0.236, 0.7585], ["O", "8b", 0.1604, 0.0169, 0.2749]], "relaxed_in": "r²SCAN", "starting_structure": "a measured one from the Crystallography Open Database"}, "ground_state": {"method": "r²SCAN", "program": "our DFT code", "energy_above_hull_meV_per_atom": 0, "magnetic_order_without_4f_moments": "none"}, "notes_on_the_results": {"notes": ["The rest of the states lies in shells that aren't named, such as most elements' outer s, or in no orbital, as between the atoms. At the conduction-band bottom it is so large that the named shells are a poor description. Most metals' empty p shells aren't projected on, so their neighbours' counts and shares take in part of that weight."]}, "run_times": {"this_property": ["Our DFT code, r²SCAN single point with density of states (20 atoms, 80 k-points, 704-point k-mesh for the density of states): 54 s on 16 vCPUs (AMD EPYC)."]}}